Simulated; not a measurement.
{"formula": "V2CrRh9", "space_group": "P4/mmm", "property": "electric field gradients and quadrupole couplings", "method": {"name": "r²SCAN", "program": "dft", "known_error": "In our tests on 74 crystals, none a known magnet or with a U, 83 quadrupole couplings lay typically 10% from the measured ones, but small ones can be far off, and in four salts with nearly degenerate d orbitals Fe's Mössbauer splittings were mostly 1.6 to 3 times too large."}, "notes": ["The gradients are for atoms at rest. Vzz is the tensor's principal value of largest size. A coupling is the size of eQVzz/h, for the isotope's tabulated quadrupole moment Q (Stone, IAEA, INDC(NDS)-0833, 2021). A site's number counts its element's sites in the structure's order.", "The gradients are those of the magnetic state, whose order, uneven filling of the orbitals or slight distortion can give a site a gradient or an asymmetry that the structure's symmetry forbids. Where it makes a site's atoms differ, the largest is given. An NQR line leaves out the hyperfine field of that order, which would split it.", "The remaining notes are on the crystal's structure and ground state.", "r²SCAN puts the magnetic metals Cr, Fe and Co too low in energy beside many of their compounds, so one that has been made can seem unstable, most of all where that element is among its competing phases.", "r²SCAN can give a metal moments that are too large, or that the real one lacks, and can choose the wrong order."], "caution": "Some of these results are doubtful; see the notes after them.", "values": {"sites": {"V": {"Vzz_1e21_V_per_m2": -0.25, "asymmetry": 0.0, "Vzz_axis": "along c", "isotope": "51V", "quadrupole_coupling_size_MHz": 0.314, "highest_NQR_line_MHz": 0.067}, "Cr": {"Vzz_1e21_V_per_m2": 0.75, "asymmetry": 0.0, "isotope": "53Cr", "quadrupole_coupling_size_MHz": 2.71, "highest_NQR_line_MHz": 1.36}, "Rh1": {"Vzz_1e21_V_per_m2": -1.34, "asymmetry": 0.0}, "Rh2": {"Vzz_1e21_V_per_m2": -2.57, "asymmetry": 0.17}, "Rh3": {"Vzz_1e21_V_per_m2": -2.98, "asymmetry": 0.0}, "Rh4": {"Vzz_1e21_V_per_m2": -2.18, "asymmetry": 0.16}}}, "structure": {"cell": {"a": 3.779, "c": 11.328}, "sites": [["V", "2g", 0, 0, 0.3318], ["Cr", "1a", 0, 0, 0], ["Rh", "1c", 0.5, 0.5, 0], ["Rh", "2e", 0, 0.5, 0.5], ["Rh", "2h", 0.5, 0.5, 0.3344], ["Rh", "4i", 0, 0.5, 0.1692]], "relaxed_in": "r²SCAN", "starting_structure": "a calculated one from the Alexandria database"}, "ground_state": {"method": "r²SCAN", "program": "dft", "energy_above_hull_meV_per_atom": 14, "magnetic_order": "ferromagnetic", "kind_of_order_is_decided_in_this_method": false}, "notes_on_the_results": {"notes": ["At V, a coarser mesh of k-points changes the gradient by 6%.", "By Löwdin's projections, V's d orbitals hold 3.78 electrons, and dxy + dx²−y² − (dxz + dyz)/2 − dz² is −0.01, with z along the axis of Vzz. These counts move charge from anions to cations, so they compare only between sites with like neighbours, and to about 0.03 electron. A positive imbalance makes Vzz more positive, but uneven p orbitals, which aren't counted, often outweigh it.", "At Cr, Rh1, Rh2, Rh3 and Rh4, a coarser mesh of k-points may change the gradient by up to a quarter, or by 0.04 × 10²¹ V/m² where it is small.", "The remaining notes are on the crystal's structure and ground state.", "The magnetic order is undecided, since the lowest states are too close to rank with confidence."]}, "run_times": {"this_property": ["r²SCAN single point with electric field gradients, 2 runs (12 atoms, spin-polarised): 33 s (486 k-points) and 63 s (1,152 k-points) on 16 vCPUs (AMD EPYC).", "r²SCAN single point (12 atoms, 648 k-points, spin-polarised): 35 s on 16 vCPUs (AMD EPYC).", "Together these used 35 vCPU-minutes."]}}